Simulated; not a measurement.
{"formula": "Na3Mn3CrSe8", "space_group": "R-3m", "property": "relaxed structure and formation energy", "method": {"name": "r²SCAN", "program": "dft", "known_error": "On magnetic metals in our tests, it missed measured formation enthalpies by 0.08 eV per atom and volumes by 2% on average. Its competing phases and elements may have used any of our builds. Put on one zero, their energies agreed within 0.13 meV per atom in nine of ten, but about one magnetic run in fifty ended in another state."}, "notes": ["A learned potential took the relaxation's first steps, and DFT finished it. No distortion of lower symmetry was looked for, except any that an order of spins or orbitals brings, so the crystal may be unstable against one.", "The hull is built from a list of measured and predicted phases of these elements, in the same method. Most of those were relaxed by a learned potential and then loosely by DFT, which in a few left the potential's cell as it was.", "In our tests the cohesive energies of 22 transition metals missed by 0.4 eV per atom on average, and a compound carries its elements' errors in proportion.", "The states at the Fermi level are averaged over about 0.1 eV.", "A label such as Se1 counts that element's sites, in the structure's order.", "Our list of phases has no other structure of this formula, so none was compared.", "Without a U, r²SCAN can turn an insulating sulfide or selenide with moments into a metal, as r²SCAN did GaV₄S₈ in our tests, though most such metals had no gap in HSE06 either.", "r²SCAN can give a metal moments that are too large, or that the real one lacks, and can choose the wrong order."], "structure": {"cell": {"a": 7.424, "c": 20.903}, "sites": [["Na", "9d", 0.5, 0, 0.5], ["Mn", "9e", 0.5, 0, 0], ["Cr", "3a", 0, 0, 0], ["Se", "6c", 0, 0, 0.2638], ["Se", "18h", 0.1661, 0.8339, 0.0664]], "relaxed_in": "r²SCAN", "before_relaxation": {"source": "a calculated one from the Alexandria database", "space_group": "R-3m", "cell": {"a": 7.431, "c": 21.198}, "sites": [["Na", "9d", 0.5, 0, 0.5], ["Mn", "9e", 0.5, 0, 0], ["Cr", "3a", 0, 0, 0], ["Se", "6c", 0, 0, 0.2658], ["Se", "18h", 0.1658, 0.8342, 0.0655]]}}, "values": {"formation_energy_eV_per_atom": -0.958, "energy_above_hull_meV_per_atom": 9, "cohesive_energy_eV_per_atom": 3.4, "band_gap_eV": 0.0, "states_at_fermi_level_per_eV_per_atom": 0.32, "unenhanced_sommerfeld_coefficient_mJ_per_K2_per_mol_of_atoms": 0.74, "density_g_per_cm3": 4.58, "volume_Å3_per_atom": 22.17, "magnetic_order": "ferromagnetic", "kind_of_order_is_decided_in_this_method": true, "net_moment_μB_per_formula_unit": 14.0, "dimensions_of_bonding": 3, "is_polar": false, "nearest_neighbours_Å": {"Cr–Se": 2.55, "Mn–Se": 2.56, "Na–Se": 2.95}, "neighbours": {"Na": "6 Se (2 at 2.95 and 4 at 3.00 Å) [NaSe₆ octahedron, angles 76 to 104°]", "Mn": "6 Se (4 at 2.56 and 2 at 2.59 Å) [MnSe₆ octahedron, angles 86 to 94°]", "Cr": "6 Se at 2.55 Å [CrSe₆ octahedron, angles 87 to 93°]", "Se1": "3 Mn at 2.59 Å and 3 Na at 2.95 Å", "Se2": "1 Cr at 2.55 Å, 2 Mn at 2.56 Å and 2 Na at 3.00 Å"}, "shortest_distances_of_other_pairs_Å": {"Na–Na": 3.71, "Mn–Mn": 3.71, "Mn–Cr": 3.71}, "lowest_mixture_of_other_formulas": [{"formula": "NaMnSe2", "space_group": "R-3m", "share_of_atoms": 0.533, "formation_energy_eV_per_atom": -1.007, "structure_is_by_analogy": true}, {"formula": "NaCrSe2", "space_group": "R-3m", "share_of_atoms": 0.267, "formation_energy_eV_per_atom": -1.105, "structure_is_from": "the Materials Project"}, {"formula": "MnSe2", "space_group": "P-3m1", "share_of_atoms": 0.2, "formation_energy_eV_per_atom": -0.675, "structure_is_from": "our own calculations"}], "energy_above_that_mixture_meV_per_atom": 9}, "notes_on_the_results": {"notes": ["Through its 6 Se, Na shares edges with 4 Na, 4 Mn and 2 Cr, and corners with 6 Mn. Through its 6 Se, Mn shares edges with 4 Na, 4 Mn and 2 Cr, and corners with 6 Na. Through its 6 Se, Cr shares edges with 6 Na and 6 Mn.", "The formation energy is relative to bcc Na, antiferromagnetic δ-Mn (lower in r²SCAN than its usual form), antiferromagnetic bcc Cr and trigonal Se.", "The MnSe₂ in the mixture lies 47 meV per atom below a measured form, which is in space group Pa-3 (COD 1010097)."]}, "run_times": {"relaxation_and_ground_state": ["The learned potential PET-OMat, first guess at the structure, which DFT may not use (15 atoms): 10 s on 4 vCPUs (AMD EPYC).", "r²SCAN single point, 3 runs (15 atoms, spin-polarised): from 21 s (3×3×3 k-mesh) to 38 s (100 k-points, light settings) on 4 vCPUs (Intel Xeon), summing to 96 s.", "r²SCAN single point, 13 runs (spin-polarised): from 10 s (15 atoms, 128 k-points, light settings) to 2.1 min (60 atoms, 64 k-points, light settings) on 16 vCPUs (Intel Xeon), summing to 8.0 min.", "r²SCAN relaxation, 2 runs (spin-polarised): 25 s (15 atoms, 5×5×5 k-mesh, 5 steps) and 2.5 min (30 atoms, 200 k-points, 4 steps) on 16 vCPUs (Intel Xeon).", "r²SCAN single point with band energies, 2 runs (15 atoms, 400 k-points, spin-polarised): 37 s (bands at 3 k-points) and 55 s (bands at 90 k-points) on 16 vCPUs (Intel Xeon).", "Together these used 3.4 vCPU-hours."]}}